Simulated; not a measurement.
{"formula": "CaAl2Te4", "space_group": "P4/nbm", "property": "Seebeck coefficient against doping and temperature", "of": {"carriers": "holes"}, "method": {"name": "Boltzmann equation at a constant relaxation time, on r²SCAN's bands with spin–orbit coupling and without rVV10", "program": "The DFT code and BoltzTraP2 26.3.1", "known_error": "In our only tests with gaps over 1 eV in r²SCAN, on three oxides and TiCoSb, whose gaps reach 2.2 eV, it fell short of all 14 measured coefficients, typically by a third. Our checks add no k-points between the lines that a note describes, so a value can occasionally be off by several times what they show, above all where many bands cross near an edge, as in a supercell."}, "notes": ["Each mass is that of one parabolic band with as many holes and the same conductivity or Seebeck coefficient.", "The values without an axis are for grains of all orientations side by side.", "While one sign of carrier conducts, the coefficient depends on how the relaxation time changes with energy, and not on its length. The second set of values has scattering in proportion to the density of states, which in doped crystals missed measurements by more, nearly always falling short, and sometimes had the wrong sign.", "The highest power factor is sought among the dopings of 10¹⁷ to 10²¹ per cm³ that give the coefficient the carriers' own sign, and leave the Fermi level within 0.5 eV of the gap.", "Doping only moves the Fermi level in the static crystal's bands, which is crude at 10²¹ per cm³. Phonon drag and polarons are left out, and whether the crystal can be so doped or so heated isn't calculated.", "The remaining notes are on the crystal's structure and ground state.", "The gap in r²SCAN+rVV10 is typically 20 to 30% too narrow, by our tests.", "With spin–orbit coupling a gap in r²SCAN+rVV10 is usually too narrow, so it needn't be nearer the real one than the gap without."], "structure": {"origin_choice": 2, "cell": {"a": 8.08, "c": 6.703}, "sites": [["Ca", "2a", 0.25, 0.25, 0], ["Al", "2c", 0.75, 0.25, 0], ["Al", "2d", 0.75, 0.25, 0.5], ["Te", "8m", 0.0725, 0.9275, 0.2474]], "relaxed_in": "r²SCAN+rVV10", "starting_structure": "a calculated one, made by putting other elements into a structure from the Materials Project or the Crystallography Open Database and relaxing it with the learned potential PET-OMat"}, "values": {"net_doping_per_cm3": [1e+18, 1e+19, 1e+20, 1e+21], "seebeck_coefficient_microvolt_per_K": {"300 K": [548, 350, 159, 45], "600 K": [628, 430, 237, 86], "900 K": [683, 485, 290, 120]}, "seebeck_coefficient_with_scattering_by_density_of_states_microvolt_per_K": {"300 K": [515, 318, 128, 16], "600 K": [586, 388, 192, 41], "900 K": [632, 434, 238, 69]}, "seebeck_coefficient_by_axis_microvolt_per_K": {"a": {"300 K": [554, 356, 167, 42], "600 K": [636, 438, 243, 83], "900 K": [687, 489, 293, 120]}, "c": {"300 K": [540, 342, 148, 51], "600 K": [618, 420, 226, 91], "900 K": [676, 478, 284, 122]}}, "conductivity_over_relaxation_time_1e18_per_ohm_m_s": {"300 K": [0.046, 0.45, 4.3, 26], "600 K": [0.037, 0.36, 3.5, 25], "900 K": [0.031, 0.3, 3.0, 24]}, "conductivity_over_relaxation_time_by_axis_1e18_per_ohm_m_s": {"a": {"300 K": [0.039, 0.38, 3.7, 26], "600 K": [0.033, 0.33, 3.2, 24], "900 K": [0.028, 0.28, 2.7, 22]}, "c": {"300 K": [0.06, 0.6, 5.4, 27], "600 K": [0.044, 0.44, 4.1, 28], "900 K": [0.036, 0.35, 3.4, 26]}}, "undoped_seebeck_coefficient_microvolt_per_K": {"900 K": -412}, "undoped_seebeck_coefficient_with_scattering_by_density_of_states_microvolt_per_K": {"900 K": -836}, "undoped_seebeck_coefficient_by_axis_microvolt_per_K": {"a": {"900 K": -359}, "c": {"900 K": -482}}, "undoped_conductivity_over_relaxation_time_1e18_per_ohm_m_s": {"900 K": 0.00039}, "undoped_conductivity_over_relaxation_time_by_axis_1e18_per_ohm_m_s": {"a": {"900 K": 0.00034}, "c": {"900 K": 0.00051}}, "undoped_carriers_of_each_sign_per_cm3": {"900 K": 3600000000000000.0}, "fermi_level_below_the_valence_band_top_eV": {"300 K": [-0.11, -0.05, 0.03, 0.19], "600 K": [-0.27, -0.15, -0.02, 0.18], "900 K": [-0.45, -0.27, -0.08, 0.16]}, "conductivity_mass_in_electron_masses": {"300 K": [0.62, 0.62, 0.66, 1.1], "600 K": [0.77, 0.77, 0.81, 1.1], "900 K": [0.92, 0.93, 0.95, 1.2]}, "seebeck_mass_in_electron_masses": {"300 K": [1.5, 1.5, 1.4, 1.5], "600 K": [1.4, 1.4, 1.4, 1.5], "900 K": [1.4, 1.4, 1.4, 1.5]}, "highest_power_factor_over_relaxation_time_1e10_W_per_m_K2_s": {"300 K": 11, "600 K": 22, "900 K": 36}, "doping_at_that_power_factor_per_cm3": {"300 K": 9e+19, "600 K": 3e+20, "900 K": 6e+20}, "seebeck_coefficient_at_that_power_factor_microvolt_per_K": {"300 K": 168, "600 K": 163, "900 K": 157}, "gap_of_these_bands_eV": 1.59}, "ground_state": {"method": "r²SCAN+rVV10", "program": "dft", "energy_above_hull_meV_per_atom": 7, "magnetic_order": "none"}, "notes_on_the_results": {"notes": ["The bands have a gap of 1.59 eV, against a gap of 1.72 eV without spin–orbit coupling.", "Within 0.3 eV of their top, the valence bands have maxima at a point near k = (0.21, 0.21, 0) (4 valleys) and at Γ (one valley, 0.17 eV lower). Here k is in the reciprocal axes of the conventional cell. Valleys with a barrier of under 15 meV between them count as one. Where two bands cross, the interpolation can make the crossing look like a valley.", "The sums count the calculated bands' states within 1.2 eV of the band edges, with BoltzTraP2's limit on the Fermi function's argument (fd._FD_XMAX) set to 60. For the second set, our script finds the mean squared velocity at each energy in bins of 0.005 meV, on up to eight randomly shifted k-meshes.", "BoltzTraP2 interpolated the bands from 324 k-points that symmetry leaves distinct, and misses further points near the edges by about 1 meV. The crystal's lattice planes lie up to 8.1 Å apart, so each k-point near a band edge was put on a line of 16 across the zone, at right angles to those planes. As a check, the sums were repeated with lines of half as many, with other random shifts. That changes the given tables of Seebeck coefficients and conductivities by 1% or less, with a coefficient's size taken as at least 86 μV/K and at most 500.", "The undoped values hang on the gap, and the coefficient above all on the assumption that electrons and holes have the same relaxation time. At 900 K they hold only for a perfect crystal, since a real one's defects can outnumber so few carriers. At 300 and 600 K so few carriers cross the gap that they aren't given."]}, "run_times": {"this_property": ["r²SCAN single point, 2 runs (14 atoms): 10 s (24 k-points) and 15 s (96 k-points) on 4 vCPUs (AMD EPYC).", "r²SCAN single point with band energies (14 atoms, 24 k-points, bands at 53 k-points): 12 s on 16 vCPUs (AMD EPYC).", "r²SCAN single point with band energies (14 atoms, 24 k-points, bands at 28 k-points): 20 s on 4 vCPUs (AMD EPYC).", "r²SCAN+SOC single point with band energies, 3 runs (14 atoms, 24 k-points): from 34 s (bands at 18 k-points) to 1.8 min (bands at 90 k-points) on 16 vCPUs (Intel Xeon), summing to 3.9 min.", "r²SCAN+SOC single point with band energies (14 atoms, 24 k-points, bands at 173 k-points): 1.8 min on 16 vCPUs (Intel Xeon).", "BoltzTraP2, band interpolation and Boltzmann transport, 2 runs (14 atoms, 10 bands): 8 s (254 irreducible k-points) and 10 s (324 irreducible k-points) on 4 vCPUs (AMD EPYC).", "BoltzTraP2, band interpolation and search for valleys (14 atoms, 10 bands, 157 irreducible k-points): 2 s on 4 vCPUs (Intel Xeon).", "Together these used 98 vCPU-minutes."]}}